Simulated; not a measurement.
{"formula": "FeP4O11", "space_group": "P2_1/c", "property": "electric field gradients and quadrupole couplings", "method": {"name": "r²SCAN+U (U = 2.5 eV on Fe)", "program": "dft", "known_error": "In our tests on 74 crystals, none a known magnet or with a U, 83 quadrupole couplings lay typically 10% from the measured ones, but small ones can be far off, and in four salts with nearly degenerate d orbitals Fe's Mössbauer splittings were mostly 1.6 to 3 times too large."}, "notes": ["The gradients are for atoms at rest. Vzz is the tensor's principal value of largest size. A coupling is the size of eQVzz/h, for the isotope's tabulated quadrupole moment Q (Stone, IAEA, INDC(NDS)-0833, 2021). A site's number counts its element's sites in the structure's order.", "The gradients are those of the magnetic state, whose order, uneven filling of the orbitals or slight distortion can give a site a gradient or an asymmetry that the structure's symmetry forbids. Where it makes a site's atoms differ, the largest is given. An NQR line leaves out the hyperfine field of that order, which would split it.", "The remaining notes are on the crystal's structure and ground state.", "In our tests on oxides, the gap in r²SCAN with a U missed measured ones by 0.5 eV on average, and was about as often too wide as too narrow.", "r²SCAN+U can choose the wrong magnetic order, or give one to a crystal that really has none."], "caution": "The crystal's structure or ground state is in some doubt; see the notes after the results.", "structure": {"cell": {"a": 8.181, "b": 12.36, "c": 11.261, "beta": 130.8}, "sites": [["Fe", "4e", 0.0082, 0.0288, 0.238], ["P", "4e", 0.0034, 0.7147, 0.8989], ["P", "4e", 0.3405, 0.505, 0.6568], ["P", "4e", 0.3497, 0.1507, 0.6], ["P", "4e", 0.3525, 0.6666, 0.2313], ["O", "4e", 0.0016, 0.6067, 0.8428], ["O", "4e", 0.0346, 0.1856, 0.1866], ["O", "4e", 0.1616, 0.2168, 0.5673], ["O", "4e", 0.2061, 0.5362, 0.6953], ["O", "4e", 0.2296, 0.7336, 0.0762], ["O", "4e", 0.2175, 0.6027, 0.2461], ["O", "4e", 0.2599, 0.0127, 0.9971], ["O", "4e", 0.2918, 0.0801, 0.474], ["O", "4e", 0.4627, 0.0936, 0.7613], ["O", "4e", 0.478, 0.1017, 0.2628], ["O", "4e", 0.4872, 0.7435, 0.8638]], "relaxed_in": "r²SCAN+U (U = 2.5 eV on Fe)", "starting_structure": "a calculated one from the Materials Project"}, "values": {"sites": {"Fe": {"Vzz_1e21_V_per_m2": 19.9, "asymmetry": 0.03}, "P1": {"Vzz_1e21_V_per_m2": -9.35, "asymmetry": 0.44}, "P2": {"Vzz_1e21_V_per_m2": -9.75, "asymmetry": 0.52}, "P3": {"Vzz_1e21_V_per_m2": -6.69, "asymmetry": 0.27}, "P4": {"Vzz_1e21_V_per_m2": -5.69, "asymmetry": 0.38}, "O1": {"Vzz_1e21_V_per_m2": 9.62, "asymmetry": 0.04, "Vzz_axis": "towards a neighbouring P", "isotope": "17O", "quadrupole_coupling_size_MHz": 5.95, "highest_NQR_line_MHz": 1.79}, "O2": {"Vzz_1e21_V_per_m2": 9.42, "asymmetry": 0.08, "Vzz_axis": "towards a neighbouring P", "isotope": "17O", "quadrupole_coupling_size_MHz": 5.83, "highest_NQR_line_MHz": 1.75}, "O3": {"Vzz_1e21_V_per_m2": 14.5, "asymmetry": 0.27, "Vzz_axis": "at 19° to its shortest bond (to P)", "isotope": "17O", "quadrupole_coupling_size_MHz": 8.98, "highest_NQR_line_MHz": 2.65}, "O4": {"Vzz_1e21_V_per_m2": 8.86, "asymmetry": 0.25, "Vzz_axis": "towards a neighbouring P", "isotope": "17O", "quadrupole_coupling_size_MHz": 5.48, "highest_NQR_line_MHz": 1.63}, "O5": {"Vzz_1e21_V_per_m2": 13.8, "asymmetry": 0.38, "Vzz_axis": "at 24° to its shortest bond (to P)", "isotope": "17O", "quadrupole_coupling_size_MHz": 8.52, "highest_NQR_line_MHz": 2.49}, "O6": {"Vzz_1e21_V_per_m2": 8.67, "asymmetry": 0.11, "Vzz_axis": "towards a neighbouring P", "isotope": "17O", "quadrupole_coupling_size_MHz": 5.37, "highest_NQR_line_MHz": 1.61}, "O7": {"Vzz_1e21_V_per_m2": 8.7, "asymmetry": 0.19, "Vzz_axis": "towards a neighbouring P", "isotope": "17O", "quadrupole_coupling_size_MHz": 5.38, "highest_NQR_line_MHz": 1.6}, "O8": {"Vzz_1e21_V_per_m2": 8.39, "asymmetry": 0.12, "Vzz_axis": "towards a neighbouring P", "isotope": "17O", "quadrupole_coupling_size_MHz": 5.2, "highest_NQR_line_MHz": 1.55}, "O9": {"Vzz_1e21_V_per_m2": 12.9, "asymmetry": 0.48, "Vzz_axis": "at 26° to its shortest bond (to P)", "isotope": "17O", "quadrupole_coupling_size_MHz": 8.0, "highest_NQR_line_MHz": 2.31}, "O10": {"Vzz_1e21_V_per_m2": 13.1, "asymmetry": 0.43, "Vzz_axis": "at 25° to its shortest bond (to P)", "isotope": "17O", "quadrupole_coupling_size_MHz": 8.11, "highest_NQR_line_MHz": 2.35}, "O11": {"Vzz_1e21_V_per_m2": 14.2, "asymmetry": 0.38, "Vzz_axis": "at 23° to its shortest bond (to P)", "isotope": "17O", "quadrupole_coupling_size_MHz": 8.8, "highest_NQR_line_MHz": 2.57}}}, "ground_state": {"method": "r²SCAN+U", "program": "dft", "energy_above_hull_meV_per_atom": 0, "magnetic_order": "antiferromagnetic", "kind_of_order_is_decided_in_this_method": false}, "notes_on_the_results": {"notes": ["By Löwdin's projections, O11's p orbital along the axis of Vzz holds 1.47 electrons, and the two across it 1.80 each on average; O3's p orbital along the axis of Vzz holds 1.48 electrons, and the two across it 1.82 each on average; O5's p orbital along the axis of Vzz holds 1.48 electrons, and the two across it 1.81 each on average. These counts move charge from anions to cations, so they compare only between sites with like neighbours, and to about 0.03 electron. In our tests such counts followed large changes of a gradient, but not always those of about 10%.", "The remaining notes are on the crystal's structure and ground state.", "The magnetic order is undecided, since the lowest states are too close to rank with confidence.", "The electrons with a U may settle in several states, and this is the lowest that a search found in this cell."]}, "run_times": {"this_property": ["r²SCAN+U single point with electric field gradients (64 atoms, 48 k-points, spin-polarised): 3.4 min on 16 vCPUs (Intel Xeon).", "r²SCAN+U single point (64 atoms, 48 k-points, spin-polarised): 2.1 min on 16 vCPUs (AMD EPYC).", "Together these used 88 vCPU-minutes."]}}